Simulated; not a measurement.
{"formula": "C16H10BrFO", "space_group": "P-1", "property": "band gap", "method": {"name": "HSE06, without phonons or spin–orbit coupling, but for the values that name the coupling", "program": "dft", "known_error": ""}, "notes": ["HSE06's band edges were sought on its k-mesh, at points where the ground state's bands lie at or near their edges, and where its own levels pointed to a narrower gap. So a place that symmetry doesn't fix is usually taken from those bands, and is only rough.", "Coordinates of k are in the reciprocal axes of the conventional cell."], "values": {"band_gap_eV": 3.01, "gap_type": "indirect, but nearly direct", "valence_top_at": "near k = (0.04, −0.23, 0.42)", "conduction_bottom_at": "zone-boundary point k = (0.5, −0.5, 0)", "least_direct_gap_eV": 3.03, "least_direct_gap_at": "zone-boundary point k = (0.5, −0.5, 0)", "band_gap_with_spin_orbit_eV": 3.01}, "structure": {"cell": {"a": 7.2, "b": 7.196, "c": 13.059, "alpha": 102.77, "beta": 96.43, "gamma": 111.96}, "sites": [["C", "2i", 0.0026, 0.1432, 0.3227], ["C", "2i", 0.0591, 0.8681, 0.7838], ["C", "2i", 0.0471, 0.6782, 0.1857], ["C", "2i", 0.0815, 0.1655, 0.1493], ["C", "2i", 0.0911, 0.6829, 0.2923], ["C", "2i", 0.2021, 0.7017, 0.1294], ["C", "2i", 0.208, 0.1917, 0.3611], ["C", "2i", 0.2847, 0.2094, 0.1895], ["C", "2i", 0.2865, 0.7086, 0.3426], ["C", "2i", 0.3099, 0.2185, 0.4711], ["C", "2i", 0.3126, 0.7093, 0.4542], ["C", "2i", 0.3507, 0.2244, 0.2958], ["C", "2i", 0.3962, 0.7269, 0.1748], ["C", "2i", 0.4379, 0.7293, 0.2813], ["C", "2i", 0.4416, 0.7288, 0.643], ["C", "2i", 0.4724, 0.7373, 0.5308], ["H", "2i", -0.0258, 0.6714, 0.3393], ["H", "2i", 0.0318, 0.1586, 0.0667], ["H", "2i", 0.1026, 0.3413, 0.8532], ["H", "2i", 0.1039, 0.888, 0.6243], ["H", "2i", 0.2168, 0.9014, 0.8171], ["H", "2i", 0.1701, 0.6818, 0.4823], ["H", "2i", 0.3299, 0.575, 0.6424], ["H", "2i", 0.386, 0.8441, 0.6799], ["H", "2i", 0.4119, 0.2525, 0.6815], ["H", "2i", 0.5111, 0.7421, 0.1266], ["O", "2i", 0.2226, 0.2076, 0.5467], ["Br", "2i", 0.4746, 0.2474, 0.0977], ["F", "2i", 0.1634, 0.7014, 0.0258]], "relaxed_in": "r²SCAN+rVV10", "starting_structure": "a measured one from the Crystallography Open Database"}, "ground_state": {"method": "r²SCAN+rVV10", "program": "dft", "energy_above_hull_meV_per_atom": 229, "band_gap_eV": 2.36, "magnetic_order": "none"}, "notes_on_the_results": {"notes": ["Spin–orbit coupling doesn't change the gap in r²SCAN on this structure, and so is taken not to change HSE06's.", "The remaining notes are on the crystal's structure and ground state.", "Its volume ends 7% smaller than in the measured structure from which it began. The calculation leaves out thermal and zero-point expansion."]}, "run_times": {"this_property": ["HSE06 single point with band energies (58 atoms, 18 k-points, bands at 7 k-points): 53 s on 32 vCPUs (Intel Xeon).", "r²SCAN single point, 2 runs (58 atoms): 5 s (18 k-points) and 28 s (80 k-points) on 16 vCPUs.", "r²SCAN single point with band energies, 3 runs (58 atoms, 18 k-points): from 7 s (bands at 30 k-points) to 18 s (bands at 52 k-points) on 16 vCPUs, summing to 38 s.", "r²SCAN+SOC single point with band energies (58 atoms, 18 k-points, with a search for the band edges over many further k-points): 15 s on 16 vCPUs (AMD EPYC).", "Together these used 51 vCPU-minutes.", "Of these, the runs added for a study of the band edges with spin–orbit coupling (methods run: r²SCAN, r²SCAN+SOC) used 23 vCPU-minutes.", "A calculation may also rest on runs that weren't added for it."]}}